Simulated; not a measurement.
{"formula": "LiSbS2", "space_group": "R-3", "property": "electric field gradients and quadrupole couplings", "method": {"name": "r²SCAN", "program": "dft", "known_error": "In our tests on 74 crystals, 83 quadrupole couplings of various elements lay typically 10% from the measured ones, and within 25% four times in five, though small ones can be far off."}, "notes": ["The gradients are for atoms at rest. Vzz is the tensor's principal value of largest size. A coupling is the size of eQVzz/h, for the isotope's tabulated quadrupole moment Q (Stone, IAEA, INDC(NDS)-0833, 2021). A site's number counts its element's sites in the structure's order.", "Spin–orbit coupling is left out, which can move the gradients at and beside Sb. In our tests it moved some heavy elements' by next to nothing, and Bi's in Bi₂Se₃ by over half.", "The remaining notes are on the crystal's structure and ground state.", "A real form can lie above another if it is made at high pressure or temperature. DFT can also misrank two forms, as r²SCAN puts rutile above anatase, and hcp Co above bcc.", "The gap in r²SCAN is typically 20 to 30% too narrow, by our tests."], "caution": "Some of these results are doubtful; see the notes after them.", "structure": {"cell": {"a": 14.029, "c": 9.398}, "sites": [["Li", "18f", 0.0124, 0.4222, 0.1747], ["Sb", "18f", 0.0515, 0.8788, 0.8169], ["S", "18f", 0.0054, 0.5796, 0.338], ["S", "18f", 0.0477, 0.8714, 0.3168]], "relaxed_in": "r²SCAN", "starting_structure": "a calculated one from the Materials Project"}, "values": {"sites": {"Li": {"Vzz_1e21_V_per_m2": 0.046, "asymmetry": 0.89, "isotope": "7Li", "quadrupole_coupling_size_MHz": 0.044, "highest_NQR_line_MHz": 0.025}, "Sb": {"Vzz_1e21_V_per_m2": -26.6, "asymmetry": 0.38, "Vzz_axis": "at 34° to its shortest bond (to S)", "isotope": "121Sb", "quadrupole_coupling_size_MHz": 350, "highest_NQR_line_MHz": 102}, "S1": {"Vzz_1e21_V_per_m2": 15.1, "asymmetry": 0.18, "isotope": "33S", "quadrupole_coupling_size_MHz": 25.3, "highest_NQR_line_MHz": 12.7}, "S2": {"Vzz_1e21_V_per_m2": -12.7, "asymmetry": 0.44, "isotope": "33S", "quadrupole_coupling_size_MHz": 21.3, "highest_NQR_line_MHz": 11.0}}}, "ground_state": {"method": "r²SCAN", "program": "dft", "energy_above_hull_meV_per_atom": 16, "magnetic_order": "none"}, "notes_on_the_results": {"notes": ["By Löwdin's projections, Sb's p orbital along the axis of Vzz holds 0.99 electrons, and the two across it 0.75 each on average. These counts move charge from anions to cations, so they compare only between sites with like neighbours, and to about 0.03 electron. In our tests such counts followed large changes of a gradient, but not always those of about 10%.", "Where the asymmetry is near 1, Vzz's sign and axis say little.", "The remaining notes are on the crystal's structure and ground state.", "The crystal lies 16 meV per atom above another structure of this formula, one from our own calculations in space group Pnma."]}, "run_times": {"this_property": ["r²SCAN single point with electric field gradients (24 atoms, 100 k-points): 10 s on 16 vCPUs (AMD EPYC).", "r²SCAN single point (24 atoms, 100 k-points): 14 s on 16 vCPUs (AMD EPYC).", "Together these used 6.4 vCPU-minutes."]}}